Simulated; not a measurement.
{"formula": "Na2CaLuF8", "space_group": "I-4m2", "property": "band gap", "method": {"name": "HSE06, without phonons or spin–orbit coupling", "program": "dft", "known_error": "In our tests HSE06 and r²SCAN disagreed on which magnets are half-metals, as on Co₂MnSi and Co₂FeSi, and we have no test of one spin's gap against measurement."}, "notes": ["HSE06 exaggerates a metal's splitting of the spins, and can make a half-metal of one that really has no such gap, or no moments.", "The calculation keeps the crystal's symmetry, so it could miss a gap that needs orbitals or charges to order, or atoms to pair.", "The remaining notes are on the crystal's structure and ground state.", "Without a U, r²SCAN can turn an insulating oxide or halide with moments into a metal.", "r²SCAN can give a metal moments that are too large, or that the real one lacks, and can choose the wrong order."], "caution": "The crystal's structure or ground state is in some doubt; see the notes after the results.", "values": {"band_gap_eV": 0.0, "gap_of_one_spin_eV": 9.53, "sizes_of_the_largest_moments_within_atomic_spheres_μB": {"F": 0.13}}, "structure": {"cell": {"a": 5.37, "c": 10.707}, "sites": [["Na", "2a", 0, 0, 0], ["Na", "2c", 0, 0.5, 0.25], ["Ca", "2b", 0, 0, 0.5], ["Lu", "2d", 0, 0.5, 0.75], ["F", "16j", 0.2338, 0.2605, 0.6297]], "relaxed_in": "r²SCAN", "starting_structure": "a calculated one from the Alexandria database"}, "ground_state": {"method": "r²SCAN", "program": "dft", "energy_above_hull_meV_per_atom": 53, "band_gap_eV": 0.0, "magnetic_order": "ferromagnetic", "kind_of_order_is_decided_in_this_method": false}, "notes_on_the_results": {"notes": ["The bands touch, cross or nearly do, so any gap is under 0.05 eV.", "The band edges aren't followed once the gap has closed, so how far the bands overlap or have crossed is unknown.", "It is a half-metal in HSE06: the majority spin has a gap of 9.53 eV, with the Fermi level about 0.5 eV above the gap's lower edge.", "In r²SCAN it is a half-metal too.", "The remaining notes are on the crystal's structure and ground state.", "The Lu ions lie on a symmetry axis and, by a rough count from the net moment, may have their d level partly filled. Uniform strains that split it led to no clearly lower state, but no run started from a Jahn–Teller distortion that alternates from ion to ion. So r²SCAN could have missed a gap that needs such a distortion, or an order of the orbitals or charges.", "The ground state's Fermi level lies about 0.3 eV below a gap of about 7.8 eV, with 1 hole between them for every 12 atoms."]}, "run_times": {"this_property": ["HSE06 single point with band energies (12 atoms, 5×5×5 k-mesh, bands at 7 k-points, spin-polarised): 1.8 min on 16 vCPUs (Intel Xeon)."]}}